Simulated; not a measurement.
{"property": "how strain changes a point defect's energies", "host": "rock-salt TaC", "formula": "TaC", "defect": "a vacancy of Ta", "symbol": "v_Ta", "method": "Plane-wave PAW DFT, in a supercell of 128 sites with 6×6×6 k-points, Methfessel–Paxton smearing of 0.2 eV and the defect's own symmetry, at 0 K and without vibrations, dispersion or spin–orbit coupling. It started on that site and was rattled and relaxed, and no other site was searched. PBEsol relaxed the atoms to 0.005 eV/Å without strain, and to 0.01 at each strain of the series. r²SCAN and RPBE each moved the atoms again, without strain. Each method has its own lattice and elastic constants, and its cutoff's middle is 390 eV in PBEsol, 450 eV in r²SCAN and 390 eV in RPBE. Each relaxed cell was searched for lower electronic states of that symmetry. A strained one starts from the unstrained structure and magnetic order, so another form may come lower under strain. Dipoles come from the stress less the perfect supercell's, averaged over the defect's own symmetry.", "known_error": "On about 4×4×4 k-points the main method (PBEsol, or RPBE in Fe, Co and Ni) missed 63 measured volumes of solutes and vacancies in elemental metals by just over 25% of their mean size on average, with every clear sign right, which narrowly fails a mark that was set beforehand. It was worst in iron and for both vacancies that were checked, whose contractions came out about twice the measured ones. No compound was checked. The series' departures from straight lines depend on the k-mesh, and are unsure.", "definitions": "Strain and stress are positive in tension. The conventional cell's a lies along x and its b in the plane of x and y, and tensors are listed as xx, yy, zz, yz, xz and xy. The elastic dipole is minus the formation energy's slope in the strain, with the atoms' chemical potentials fixed. The relaxation volume is that energy's slope in the pressure, where 1 Å³ is 6.24 meV/GPa. It's the crystal's change of volume at a fixed number of sites. An atom's listed neighbours are only its nearest, and may leave out bonds that are over about a tenth longer. So these volumes and the series leave out the new site that a vacancy's atom may take elsewhere, which its formation volume and enthalpy would include. Under biaxial strain the crystal is a film on the named plane with a free face, and under uniaxial stress a bar along the named direction with free sides, both by linear elasticity.", "notes": [], "host_crystal": {"space_group": "Fm-3m", "a_b_c_Å": {"PBEsol": [4.439, 4.439, 4.439], "r²SCAN": [4.462, 4.462, 4.462], "RPBE": [4.495, 4.495, 4.495]}, "volume_per_atom_Å3": {"PBEsol": 10.93, "r²SCAN": 11.1, "RPBE": 11.36}, "bulk_modulus_GPa": {"PBEsol": 341, "r²SCAN": 336, "RPBE": 310}, "elastic_constants_in_PBEsol_GPa": {"C11": 774, "C12": 125, "C44": 185}}, "structure_in_PBEsol": {"point_group_within_0.04_Å": "m-3m", "in_words": "A site of Ta, which in the perfect crystal has 6 neighbours at a mean 2.22 Å, is empty, with 6 C at 2.24 Å from its middle.", "nearest_atoms_Å": ["C 2.24 0.00 0.00", "C 0.00 -2.24 0.00", "C 0.00 0.00 2.24", "C 0.00 2.24 0.00", "C 0.00 0.00 -2.24", "C -2.24 0.00 0.00"]}, "elastic_dipole_eV": {"PBEsol": [-5.9, -5.9, -5.9, 0.0, 0.0, 0.0], "r²SCAN": [-5.2, -5.2, -5.2, 0.0, 0.0, 0.0], "RPBE": [-5.2, -5.2, -5.2, 0.0, 0.0, 0.0]}, "relaxation_volume_Å3": {"PBEsol": -2.8, "r²SCAN": -2.5, "RPBE": -2.7}, "slopes_of_the_formation_energy": {"meV_per_%_of_biaxial_strain": {"(0 0 1)": {"PBEsol": 99, "r²SCAN": 86, "RPBE": 86}}, "meV_per_%_of_strain_under_uniaxial_stress": {"[1 0 0]": {"PBEsol": 43, "r²SCAN": 37, "RPBE": 37}}}, "agreement_of_the_methods": "Each of the defect's volumes and slopes has 3 methods. Of the 3 that aren't close to zero, they agree on every sign, and their range is a median 13% of the largest size.", "series_in_PBEsol": {"hydrostatic_pressure": {"volume_change_%": [-1.5, 0.0, 1.5], "pressure_GPa": [5.29, 0.0, -4.95], "defect": {"change_in_formation_energy_meV": [-97, 0, 81], "mean_distance_from_an_empty_site_of_Ta_to_its_neighbours_Å": [2.226, 2.244, 2.262]}}, "biaxial_strain_on_(0 0 1)": {"strain_%": [-2.0, -1.0, 0.0, 1.0, 2.0], "stress_GPa": [-19.39, -9.12, 0.0, 8.07, 15.18], "volume_change_per_unit_strain": 1.68, "defect": {"change_in_formation_energy_meV": [-312, -126, 0, 77, 114], "mean_distance_from_an_empty_site_of_Ta_to_its_neighbours_Å": [2.203, 2.224, 2.244, 2.265, 2.286]}}, "uniaxial_stress_along_[1 0 0]": {"strain_%": [-1.0, 0.0, 1.0], "stress_GPa": [-7.78, 0.0, 7.0], "volume_change_per_unit_strain": 0.72, "defect": {"change_in_formation_energy_meV": [-55, 0, 29], "mean_distance_from_an_empty_site_of_Ta_to_its_neighbours_Å": [2.236, 2.244, 2.253]}}}, "run_times": ["PBEsol relaxation, in the DFT code (127 atoms): 49 s on 32 vCPUs (Intel Xeon).", "PBEsol relaxation and search for lower states of the perfect supercell, in the DFT code (128 atoms): 142 s on 32 vCPUs (Intel Xeon).", "PBEsol relaxation and search for lower states, in the DFT code (127 atoms): 512 s on 32 vCPUs (AMD EPYC).", "PBEsol relaxations and searches for lower states under strain of the perfect supercell, in the DFT code, 3 runs (128 atoms): 517 to 1,836 s each on 32 vCPUs (AMD EPYC, Intel Xeon).", "PBEsol relaxations and searches for lower states under strain, in the DFT code, 3 runs (127 atoms): 1,673 to 4,192 s each on 32 vCPUs (AMD EPYC, Intel Xeon).", "r²SCAN relaxation and search for lower states of the perfect supercell, in the DFT code (128 atoms): 193 s on 32 vCPUs (AMD EPYC).", "r²SCAN relaxation and search for lower states, in the DFT code (127 atoms): 637 s on 32 vCPUs (AMD EPYC).", "RPBE relaxation and search for lower states of the perfect supercell, in the DFT code (128 atoms): 167 s on 32 vCPUs (Intel Xeon).", "RPBE relaxation and search for lower states, in the DFT code (127 atoms): 402 s on 32 vCPUs (AMD EPYC)."]}